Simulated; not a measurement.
{"formula": "WNi2RhPt", "space_group": "P2_1/m", "property": "optical response and colour of a metal", "method": {"name": "r²SCAN", "program": "dft", "known_error": "In our tests on 21 metals, its reflectance near 633 nm missed the measured one by 4 percentage points in the median, but by 19 to 28 in copper, TiN and AuAl₂, and in an earlier test by 38 in VN."}, "notes": ["The spectrum is that of independent particles, without local fields or spin–orbit coupling. The free electrons' damping isn't calculated, but taken as 0.1 eV. The transitions between bands are smeared by 0.1 eV, and their lifetimes, which would smooth peaks and dips, are left out.", "A reflectance is a flat surface's at normal incidence, and the colour is that of its mirror reflection in daylight. They and ε are means over polarisations. The film is free-standing and has that mean ε, and the sunlight is AM1.5G. The sphere is far smaller than the wavelength, and a value for a range is a mean over photon energy.", "The lowest plasmon is taken as the first energy at which ε₁ rises through zero with an ε₂ under 2, or under 5 if that zero is sharp."], "structure": {"cell": {"a": 4.586, "b": 4.294, "c": 7.024, "beta": 108.41}, "sites": [["W", "2e", 0.0637, 0.25, 0.3156], ["Ni", "2e", 0.261, 0.25, 0.6823], ["Ni", "2e", 0.6666, 0.25, 0.5021], ["Rh", "2e", 0.4886, 0.25, 0.1202], ["Pt", "2e", 0.8668, 0.25, 0.8875]], "relaxed_in": "r²SCAN", "starting_structure": "a calculated one from the Alexandria database"}, "values": {"unscreened_plasma_energy_of_free_electrons_eV": 2.48, "least_unscreened_plasma_energy_over_polarisations_eV": 1.96, "polarisation_of_plasmon_and_onset": "in the direction in which the crystal conducts best", "lowest_plasmon_eV": null, "interband_onset_eV": null, "reflectance_percent": {"450 nm": 63, "550 nm": 62, "633 nm": 62, "650 nm": 62}, "permittivity_at_633_nm": {"ε1": 4.3, "ε2": 37}, "interband_ε2": {"0.5 eV": 102, "0.75 eV": 68, "1 eV": 54, "1.25 eV": 46, "1.5 eV": 44, "2 eV": 37, "3 eV": 28, "5 eV": 9.1}, "colour_CIELAB": {"L*": 83, "a*": 0, "b*": -1, "C*": 1}, "sunlight_absorbed_by_an_opaque_piece_percent": 36, "daylight_through_a_10_nm_film_percent": 11, "width_of_hyperbolic_range_eV": 0.0, "absorption_of_a_small_sphere_in_water_um2_per_um3": {"400 to 700 nm": 8.0, "700 to 1350 nm": 2.9}, "mean_interband_ε2_from_800_to_2500_nm": 59}, "ground_state": {"method": "r²SCAN", "program": "dft", "energy_above_hull_meV_per_atom": 68, "magnetic_order": "none"}, "notes_on_the_results": {"notes": ["The free electrons' plasma energy is 2.48 eV (2.9 along b, 2.6 at 22° from c and 2.0 at 40° from a). The plasmon is given for light polarised in the direction in which the crystal conducts best. That polarisation's ε₁ first rises through zero at 0.20 eV, but with an ε₂ of 293 that is too damped to count as a plasmon. That polarisation has no plasmon up to 24 eV.", "For light polarised in the direction in which the crystal conducts best, the ε₂ of the transitions between bands is already over 1 at 0.3 eV, the lowest energy that is looked at, so no onset is given.", "At 633 nm, by axis, ε is −1.6 + 31i along b, 6.2 + 46i nearly perpendicular to the bc plane and 8.4 + 36i at 7° from c. Depending on the polarisation, the reflectance runs from 60 to 64%, a contrast of 4 points.", "The absorption of a small sphere of it in water has no strong, clear peak between 0.5 and 5 eV, but rises to 53 μm² per μm³ by 5 eV. The sphere's plasmon needs ε₁ near −3.5 and a small ε₂.", "From 1.27 eV to 2.22 eV, ε₁ is negative for one polarisation and positive for another, and that is the widest of several such stretches. But to count as hyperbolic it has to be larger in size than ε₂ in both, and no such range is 0.05 eV wide. Within that stretch it comes nearest at 1.64 eV, where ε is −8.9 + 39i along b and 16 + 47i nearly perpendicular to the bc plane."]}, "run_times": {"this_property": ["r²SCAN single point with independent-particle optics (10 atoms, 420 k-points, 105-point k-mesh for the optics, 178 bands, k·p interpolation between the k-points): 2.5 min on 4 vCPUs (Intel Xeon)."]}}